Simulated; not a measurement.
{"formula": "Mg3Pd6Cu", "space_group": "P2_1/m", "property": "Bader charges", "method": {"name": "r²SCAN, with Bader's analysis of the density", "program": "our DFT code", "known_error": "In our tests on over 100 crystals, our DFT code's and VASP's mean charges of an element differed by 0.01 e in the median, and by about 0.3 e at most, in perchlorates, where our DFT code's match a calculation with all the electrons."}, "notes": ["Sites are numbered by element in the order of the structure's list, and are given only where an element's atoms differ by 0.05 e or more.", "A Bader charge is not an oxidation state: in a salt it's usually smaller, and in an alloy it also counts how the atoms share the space.", "Our own script averages the atoms' charges, and gives any maximum of the density on a bond between two like atoms of a non-metal or metalloid to those atoms.", "Electrons between the atoms, as in an electride, count as an atom's unless the density has a maximum there."], "values": {"mean_charges_e": {"Mg": 1.59, "Pd": -0.82, "Cu": 0.15}, "charges_of_unlike_sites_e": {"Pd1": -0.97, "Pd2": -0.77, "Pd3": -0.73, "Pd4": -0.48, "Pd5": -0.81, "Pd6": -1.16}, "mean_basin_volumes_Å3": {"Mg": 5.4, "Pd": 20.3, "Cu": 12.0}}, "structure": {"cell": {"a": 7.469, "b": 4.455, "c": 9.524, "beta": 108.99}, "sites": [["Mg", "2e", 0.0473, 0.25, 0.391], ["Mg", "2e", 0.2788, 0.25, 0.9888], ["Mg", "2e", 0.8562, 0.25, 0.7836], ["Pd", "2e", 0.1626, 0.25, 0.6844], ["Pd", "2e", 0.3567, 0.25, 0.2984], ["Pd", "2e", 0.5637, 0.25, 0.8686], ["Pd", "2e", 0.6539, 0.25, 0.1785], ["Pd", "2e", 0.7442, 0.25, 0.4874], ["Pd", "2e", 0.9621, 0.25, 0.085], ["Cu", "2e", 0.4564, 0.25, 0.5828]], "relaxed_in": "r²SCAN", "starting_structure": "a calculated one from the Alexandria database"}, "ground_state": {"method": "r²SCAN", "program": "our DFT code", "energy_above_hull_meV_per_atom": 32, "magnetic_order": "none"}, "run_times": {"this_property": ["Our DFT code, r²SCAN single point with Bader charges (20 atoms, 288 k-points): 52 s on 16 vCPUs (Intel Xeon)."]}}